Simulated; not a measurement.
{"material": "amorphous Ni₅₉P₁₈Fe₁₇Co₆", "nominal_atomic_percent": {"Co": 6.0, "Fe": 17.0, "Ni": 59.0, "P": 18.0}, "how_its_cells_were_made": "The learned potential PET-OMat-S 1.0 cooled 4 melts of about 100 atoms (starting temperature 1600 to 1800 K) at 18 to 20 K/ps, with its pressure corrected to DFT's, to 45% of their starting temperature, and then to 300 K in a few ps. VASP, in r²SCAN at one k-point, with collinear spin from a ferromagnetic start, then relaxed each glass's atoms and volume at 0 K. So fast a quench leaves more disorder than a real glass has, and the composition may really crystallise or unmix.", "cell": "Number 1 of 4. One cell's values scatter about the glass's.", "atoms_in_the_cell": {"Co": 6, "Fe": 17, "Ni": 59, "P": 18}, "structure": {"method": "A learned potential's quench, relaxed in r²SCAN by VASP.", "cubic_cell_side_angstrom": 10.342, "positions_angstrom": {"Co": [[8.48, 0.12, 7.43], [5.38, 8.35, 9.66], [6.99, 8.59, 7.45], [4.86, 9.68, 6.45], [7.24, 9.79, 9.42], [10.2, 3.62, 9.02]], "Fe": [[7.67, 6.24, 7.25], [6.4, 3.3, 0.97], [2.78, 7.04, 6.4], [1.13, 5.46, 5.28], [0.49, 7.89, 0.47], [8.04, 4.53, 9.66], [2.93, 9.23, 5.04], [1.44, 7.55, 8.56], [8.9, 7.26, 2.72], [6.99, 9.91, 5.48], [6.79, 7.35, 1.26], [9.12, 5.5, 4.47], [4.92, 1.64, 2.78], [5.44, 2.94, 9.16], [5.87, 5.49, 9.45], [6.6, 1.5, 6.94], [10.15, 6.99, 6.68]], "Ni": [[3.98, 4.34, 0.29], [2.86, 0.53, 3.25], [8.89, 3.24, 3.21], [1.56, 10.33, 1.21], [2.23, 8.47, 2.61], [3.54, 4.02, 8.23], [1.63, 2.99, 6.84], [3.37, 1.88, 1.04], [0.25, 0.98, 6.3], [7.96, 4.98, 1.86], [8.83, 2.78, 0.83], [6.98, 3.95, 7.66], [4.22, 1.34, 5.17], [9.82, 6.13, 8.97], [0.96, 2.09, 2.99], [7.54, 1.96, 9.21], [4.33, 5.43, 4.43], [2.09, 3.84, 1.79], [8.54, 9.6, 3.52], [9.56, 0.56, 9.74], [8.96, 2.46, 7.32], [0.43, 7.87, 4.48], [5.16, 3.45, 5.9], [8.61, 1.32, 4.9], [1.92, 5.98, 0.19], [8.71, 8.96, 0.82], [5.09, 9.81, 3.94], [5.68, 1.06, 0.47], [4.73, 7.7, 2.81], [7.66, 7.31, 9.41], [5.56, 5.39, 1.78], [7.83, 3.54, 5.45], [9.69, 0.75, 1.97], [2.68, 3.47, 4.34], [0.86, 6.27, 2.72], [6.82, 6.22, 3.63], [7.34, 1.54, 2.7], [4.17, 9.8, 1.61], [0.9, 2.15, 0.37], [5.01, 5.62, 7.03], [10.33, 3.18, 5.12], [8.26, 7.7, 5.24], [3.2, 5.93, 2.26], [0.54, 10.32, 4.12], [9.59, 4.7, 6.92], [2.69, 1.87, 8.98], [5.71, 7.5, 5.47], [3.31, 8.97, 8.14], [9.58, 8.63, 8.71], [5.04, 0.41, 8.62], [1.48, 5.27, 7.93], [1.09, 9.01, 6.7], [2.63, 0.59, 6.87], [1.36, 10.02, 9.08], [2.83, 8.3, 0.16], [3.65, 6.48, 8.9], [10.29, 4.74, 0.95], [6.29, 3.77, 3.51], [6.55, 9.63, 1.85]], "P": [[4.38, 6.87, 0.67], [7.85, 0.76, 0.77], [3.1, 4.65, 6.21], [0.52, 1.58, 8.34], [3.4, 0.04, 10.05], [9.48, 9.49, 5.64], [8.98, 6.48, 0.62], [6.4, 1.85, 4.67], [1.92, 1.52, 4.97], [6.5, 5.24, 5.48], [4.17, 3.86, 2.6], [1.94, 3.91, 9.86], [4.96, 7.7, 7.56], [0.46, 4.22, 3.19], [0.11, 9.04, 2.39], [4.23, 2.01, 7.33], [2.67, 7.01, 4.1], [6.72, 8.35, 3.61]]}}, "density": {"method": "The volume that VASP's r²SCAN gave after the learned potential's quench.", "known_error": "Against 31 measured amorphous metals it was 3% high on average, and its root-mean-square error in a change was 9%.", "g_per_cm3": 7.99}}